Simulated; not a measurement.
{"formula": "CsTlNpSe3", "space_group": "P2_1/m", "property": "magnetic ordering temperature, exchange couplings and magnons", "method": {"name": "r²SCAN linear response, with a classical Monte Carlo", "program": "The DFT code and UppASD 6.0.2", "known_error": "Our tests had too few crystals with such spins to give its error."}, "notes": ["These values belong to the calculated collinear order, which may well not be the real one, and another order would have others.", "The spins are turned slightly, with all the electrons free to relax, and the energy is mapped on E = −Σ J e·e over pairs of unit vectors, so a positive J favours parallel spins.", "The response is on a k-mesh of 48 points, with 252 empty bands and a smearing of 0.05 eV.", "The Curie–Weiss temperature is much rougher than an ordering temperature, and can have the wrong sign where couplings compete.", "With the same couplings, quantum spins S would have mean-field and Curie–Weiss temperatures (S + 1)/S times as large as these classical ones.", "The remaining notes are on the crystal's structure and ground state.", "A partly filled 5f shell has several states in r²SCAN, and a calculation can end in one that is up to 0.1 eV per atom above the lowest, with another gap and another ranking of the magnetic orders.", "The ground state's moments on neptunium are the spins alone, without the orbital moments that spin–orbit coupling brings. The real moments on neptunium, and their order, may be quite different, or they may vanish.", "r²SCAN puts the filled 5f levels of neptunium too high and the empty ones too low, so the real gap may be much wider than r²SCAN's.", "r²SCAN+rVV10 can choose the wrong magnetic order, or give one to a crystal that really has none."], "caution": "Some of these results are doubtful; see the notes after them.", "values": {"neel_temperature_K": null}, "structure": {"cell": {"a": 8.942, "b": 4.282, "c": 10.433, "beta": 97.1}, "sites": [["Cs", "2e", 0.0899, 0.25, 0.1854], ["Tl", "2e", 0.752, 0.25, 0.5054], ["Np", "2e", 0.4134, 0.25, 0.8276], ["Se", "2e", 0.1489, 0.25, 0.6701], ["Se", "2e", 0.4758, 0.25, 0.3107], ["Se", "2e", 0.6859, 0.25, 0.0121]], "relaxed_in": "r²SCAN+rVV10", "starting_structure": "a calculated one from the Alexandria database"}, "ground_state": {"method": "r²SCAN+rVV10", "program": "dft", "energy_above_hull_meV_per_atom": 0, "magnetic_order": "antiferromagnetic", "kind_of_order_is_decided_in_this_method": false}, "notes_on_the_results": {"notes": ["Because of the f moments of Np, none of the figures below is given as a value.", "In this calculation it is an insulator. Its spins are Np 3.00 μB, with what they induce around them. Spin–orbit coupling is left out, and the functional describes the f moments of Np badly, so what follows may be far from the truth.", "The chief couplings in meV, each with the first atom's number of such neighbours and how their spins lie: Np–Np +2.43 (2 at 4.28 Å, parallel), +3.99 (2 at 4.31 Å, opposed), −0.10 (2 at 7.50 Å, parallel), −0.05 (4 at 9.91 Å, parallel).", "All of one atom's couplings add up to: Np −3.28 meV. In such a sum each counts as positive where it favours this order. The model fades them out between 7 and 14 Å, and each sum is of the faded ones, though the chief couplings are given whole. In the model, parallel spins lie 7.9 meV per spin below this order, with the structure held.", "Cooled in UppASD, the model ends in another collinear order, 8.1 meV per spin below this order. In that state the Np–Np pairs at 4.31 Å that are opposed in this order have a mean cosine of +1.00, and the Np–Np pairs at 9.64 Å that are parallel in this order have a mean cosine of −1.00.", "In a classical Monte Carlo (UppASD) the cooled state orders at 12 K, against 50 K in mean field. That state isn't the collinear order that was calculated. Couplings from small turns may not hold so far from the calculated order, so they suggest only that turning some spins would lower it. Its couplings of over a twentieth of the strongest join the spins only into chains. The Monte Carlo's figure then rests on what little holds the order together, and on the shape of the sample that was simulated, so it isn't given as a value. Whether and where the real crystal orders would also depend on quantum fluctuations and on the anisotropy, which is left out. The Curie–Weiss temperature is +48 K for these classical spins.", "In our tests this response put near neighbours' couplings up to about 4 meV too far in favour of the order that it started from. With couplings as weak as these, that can decide whether the order is stable, and raise its temperature and its magnons' energies and speeds.", "The remaining notes are on the crystal's structure and ground state.", "The magnetic order is undecided, since the lowest states are too close to rank with confidence.", "The gap depends on the order: in r²SCAN+rVV10 and on the same k-points, another state, with a net moment of 0.8 μB per formula unit, has a gap that is 0.08 eV narrower."]}, "run_times": {"this_property": ["r²SCAN single point (24 atoms, 24 k-points, spin-polarised, light settings): 3.9 min on 16 vCPUs (Intel Xeon).", "r²SCAN single point with exchange couplings (24 atoms, 48 k-points, spin-polarised): 14 min on 32 vCPUs (Intel Xeon).", "UppASD, classical Heisenberg Monte Carlo temperature scan with the model's ground state (4 spins and 120 couplings per cell, supercells of some thousands of spins): 24 s on 16 vCPUs (AMD EPYC).", "Together these used 8.5 vCPU-hours."]}}